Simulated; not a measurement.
{"property": "adsorption energy", "adsorbate": "H2S", "adsorbate_name": "hydrogen sulfide", "adsorbate_formula": "H2S", "surface": "bare wurtzite ZnO(10-10)", "series": ["Adsorption of the hydrides of Si, P, S and Cl on bare wurtzite ZnO(10-10), changing the element", "Adsorption of H2S on the bare nonpolar faces of hexagonal semiconductors, changing the compound", "Adsorption of H2S on bare oxides, changing the oxide", "Adsorption of H2S on wurtzite ZnO(10-10), changing how the surface is ended"], "definition": "The energy of the slab with one adsorbate, less those of the relaxed clean slab and the free adsorbate, so that a negative one means binding. It has no zero-point, thermal or spin–orbit term.", "method": "Plane-wave PAW DFT, with a dipole correction and Gaussian smearing of 0.01 eV, extrapolated to none. r²SCAN+rVV10 relaxed the slabs at a cutoff of 570 eV with the Γ point. rev-vdW-DF2, RPBE-D3, HSE06-D3 and ωB97M-V are self-consistent single points on those structures, at 510 eV (570 for ωB97M-V). D3 is the dftd3 library's, with zero damping for RPBE and Becke–Johnson damping for HSE06. The free adsorbate is in a box, at Γ. The DFT code's cutoffs are the middle of a smooth edge, and its single points have its search for lower electronic states. The slab's runs have no spin, and that with the adsorbate was tested for a magnetic state.", "slab": "The slab was cut from the bulk crystal, with 4 bilayers, of which the lowest 2 are held. Its back is bare and relaxed. Its cell has 64 Zn and 64 O, and one adsorbate on one side, which is 0.75 per nm².", "search": "The learned potential PET-MAD with D3 proposed poses from 80 starts and 24 further moves, and a second search proposed other sites for a product. DFT took a few steps in 18 trials, and went on to relax 14. The search was for the whole molecule, and didn't look for its reactions, whose products may lie much lower. Starts were put in contact, so a barrier may lie between the gas and a structure here.", "known_errors": "Against 25 measured energies of small molecules on bare MgO, TiO₂ and ZnO, r²SCAN+rVV10 passed our check. It missed them by 0.12 eV on average (20% of their mean), always binding too strongly, and changes between like cases by 0.08 eV (23%). The other methods' errors in the energies were 9% in rev-vdW-DF2, 17% in RPBE-D3, 24% in HSE06-D3 and 19% in ωB97M-V. None of those adsorbates split or took the slab's atoms, so this case counts as unchecked. In 76 adsorptions of molecules on silicon and, less often, its oxide and nitride, mostly weak ones, the mean differences from our values corrected to CCSD(T) were 8% (0.05 eV) for r²SCAN+rVV10, 10% for rev-vdW-DF2, 12% for ωB97M-V, 15% for RPBE-D3 and 17% for HSE06-D3. In 70 random cases, two searches that were at least as thorough as this one differed by over 0.05 eV in five (by up to 1.2 eV, or about 50%), and in a sixth only one of them found a minimum with the molecule whole. So a lower structure is missed in a few per cent or more. In 25 cases, 1.3 to 2 times the area moved the energy by 0.02 eV on average (1%), and 0.19 at most. In 27 cases on nine crystalline faces, a slab half as thick again moved it by 0.01 eV on average (1%) and 0.08 at most, but on rutile TiO₂(110) the thickness moved it by up to 0.3 eV (12%).", "outcome": "No start stayed whole when DFT relaxed it, even one that began with no bond to the surface, so there is no value for the whole adsorbate. The rest is for the lowest product of those starts or of the same at other sites, which needn't be the lowest that there is.", "energy_of_that_product_eV": {"r²SCAN+rVV10": -1.97, "rev-vdW-DF2": -1.81, "RPBE-D3": -2.0, "HSE06-D3": -2.02, "ωB97M-V": -1.98}, "agreement": "The 5 functionals agree on the sign. They span 0.21 eV, or 11% of r²SCAN+rVV10's value.", "in_r²SCAN+rVV10": {"geometry": {"about": "A bond here is a distance within 0.4 Å of the sum of two covalent radii, or 0.3 Å with H.", "binding": "It is split into SH (bonded to the surface's Zn) and H (bonded to the surface's O). Within the adsorbate 1 S–H bond opened.", "bonds_to_the_surface": {"adsorbate H (which had bonds to 1 S) to surface O (which had bonds to 3 Zn)": {"ang": [0.96], "bond_index_ICOBI": [0.81]}, "adsorbate S (which had bonds to 2 H) to surface Zn (which had bonds to 3 O)": {"ang": [2.35, 2.43], "bond_index_ICOBI": [0.4, 0.33]}}, "height_of_its_lowest_S_over_the_outermost_O_ang": 1.92, "its_most_changed_bonds_free_and_adsorbed_ang": {"S–H": [[1.341, 1.345]]}, "largest_move_in_the_slab_but_for_H_ang": {"Zn": 0.56}, "shortest_distance_to_its_periodic_images_ang": 7.91}, "rVV10's_term_within_the_whole_eV": -0.16, "bader_charges_e": {"net_on_the_adsorbate's_atoms": 0.13, "at_its_closest_bonds_before_and_after": {"adsorbate H (which had bonds to 1 S)": [-0.03, 0.57], "surface O (which had bonds to 3 Zn)": [-1.25, -1.24], "adsorbate S (which had bonds to 2 H)": [0.06, -0.41], "surface Zn (which had bonds to 3 O)": [1.25, 1.22]}}, "dipole_of_the_free_adsorbate_debye": 1.01, "shift_of_the_vacuum_level_on_adsorption_eV": -0.12, "other_relaxed_structures": [{"binding": "It is split into SH (bonded to the surface's Zn) and H (bonded to the surface's O). Within the adsorbate 1 S–H bond opened.", "energy_from_the_same_zero_eV": -1.61}], "structure": {"about": "In Å, from the slab's nearest atom, with z along the outward normal.", "cell_ang": [[12.903, 0.0, 0.0], [0.0, 10.392, 0.0], [0.0, 0.0, 26.0]], "adsorbate": ["S 1.58 -2.39 1.93", "H 1.62 -1.11 2.35", "H 0.03 0.31 0.91"], "nearest_atoms_of_the_slab": ["O 0.00 0.00 0.00", "Zn 0.14 -2.08 0.11", "Zn 3.09 -1.90 0.10", "Zn 1.72 0.60 -0.93", "Zn -1.68 0.67 -0.89", "O 3.21 0.01 0.04", "O 1.62 -2.55 -1.09", "O 1.59 2.57 -0.95", "O -3.20 0.05 0.05", "O -1.59 2.62 -0.93", "Zn 0.03 3.51 -0.38", "Zn 1.66 -4.49 -0.88", "O -1.52 -2.50 -0.83", "O 0.03 -5.09 -0.02", "O 3.20 -5.19 0.00"]}}, "orbital_levels_from_the_vacuum_eV": {"about": "A thin slab's edges differ from a thick crystal's, and may be those of either face. An empty level within 1.2 eV of the vacuum is left out.", "r²SCAN+rVV10": {"clean_slab_over_the_whole_zone": {"highest_filled": -5.9, "lowest_empty": -4.64}, "free_adsorbate": {"highest_filled": -6.54}, "with_the_adsorbate_on_the_mesh": {"highest_filled": -5.79, "lowest_empty": -4.5, "shares_of_those_on_the_adsorbate": [0.0, 0.02]}}, "HSE06": {"clean_slab_over_the_whole_zone": {"highest_filled": -6.7, "lowest_empty": -4.16}, "free_adsorbate": {"highest_filled": -7.17}, "with_the_adsorbate_on_the_mesh": {"highest_filled": -6.64, "lowest_empty": -4.06, "shares_of_those_on_the_adsorbate": [0.0, 0.01]}}}, "runs_below": "They are those on the slab with its adsorbate, and any that ran out of memory. The references' had like inputs, and are left out with their warnings. The first steps were stopped after six on purpose, which the DFT code can call a failure.", "run_times": ["search for poses with the learned potential PET-MAD-S 1.6.0 and D3 (131 atoms): 752 s on 16 vCPUs (Intel Xeon).", "r²SCAN+rVV10 first steps from several poses in the DFT code, 6 runs (131 atoms): 72 to 380 s each on 8 vCPUs (AMD EPYC, Intel Xeon).", "r²SCAN+rVV10 relaxation, 14 runs (131 atoms): 63 to 352 s each on 8 vCPUs (AMD EPYC).", "relaxations with a learned potential, and not DFT (131 atoms): 47 s on one shared H100.", "r²SCAN+rVV10 single point, 2 runs (131 atoms): 122 to 179 s each on 8 vCPUs (AMD EPYC).", "rev-vdW-DF2 and RPBE single points (131 atoms): 58 s on 8 vCPUs (AMD EPYC).", "HSE06 single point (131 atoms): 13 s on one H200.", "ωB97M-V single point (131 atoms): 18 s on one H200."]}